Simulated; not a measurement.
{"step": "Ta(N(CH3)2)N* → TaN* + N(CH3)2*", "face": "ε-TaN(10-11)", "about": "Part of a network of reactions for the thermal atomic layer deposition of TaN on itself. The slab was cut from the crystal at rev-vdW-DF2's lattice (a = 5.210, c = 2.913 Å), and is 9.2 Å thick, with its lowest 58% of atoms held and N outermost. In rev-vdW-DF2 it had the lowest surface energy of 12 endings with the film's own formula, of 4 low-index faces that aren't polar, each in its smallest cell. In rev-vdW-DF2's tests of this slab with Cl, CO and an adatom, a finer k-mesh than the energies' moved an energy of adsorption by up to 0.02 eV (0.7%), a wider cell (where the site was the same) by 0.006 eV (0.3%), and more held layers by 0.03 eV (1.1%), where the percentages are of those energies' mean size. Vibrations are taken on a rigid slab, so by the reduced mass the stretch of a bond to one of its N, other than H's, can be a quarter or more too low. The film is taken to be this form of the crystal, though it may grow in another, or be amorphous.", "method": "Plane-wave PAW DFT in our DFT code. rev-vdW-DF2 made the structures and vibrations, from starts that learned potentials proposed, and r²SCAN+rVV10, optB88-vdW and RPBE are single points on those structures. optB88-vdW is close kin to rev-vdW-DF2, so their agreement shows little, and RPBE has no dispersion, so it binds large fragments too weakly. A star marks what is adsorbed. Each fragment is alone in its cell on a clean face, where a film that grows is crowded and rough. Energies are electronic, with no zero-point energy unless they say so. The slab is Ta48N48, with its lowest 56 atoms held, in a cell of 1.12 nm² by 27.5 Å, with a dipole correction. Its k-mesh is 2×2 shifted for structures and 3×3 shifted for energies, which are extrapolated from a Gaussian smearing of 0.2 eV. Each energy had a search for lower electronic states. rev-vdW-DF2's also tested for a magnet, and the other methods have spin only where it found one. Wavenumbers are with the slab held still, so by the reduced mass the stretch of a bond to one of its atoms is too low, by up to about half where that atom is much the lighter. Reactants and products are each at their lowest found, and apart, from runs that aren't among those timed here. Atoms count as bonded within 1.22 times the sum of their covalent radii plus 0.1 Å, and hollows of different stacking aren't told apart.", "search": "The learned potential PET-MAD began 18 scans and 40 guesses with the bonds half made, and refined the lowest, which it also tried at 24 other places. Another learned potential climbed from 32 copies of the lowest tops. DFT tried 2 of the lowest paths, and a lower one may exist. Moves between sites and conformers are taken to be faster than the step. One calculator jumped between all these structures, which is the likely cause of any warning on its trajectory's energy.", "known_errors": ["Against 15 barriers of small molecules on Ru, Rh, Ir and NiAl, derived from measurements (three are those of functionals that match molecular beams, one of them RPBE), the mean absolute error was 0.41 eV (46% of the mean size) in rev-vdW-DF2, 0.50 (55%) in r²SCAN+rVV10, 0.35 (39%) in optB88-vdW and 0.16 (18%) in RPBE. On average rev-vdW-DF2 put the 7 from the gas 0.56 eV (77%) too low, the 5 splittings on the surface 0.29 eV (31%) too low and the 3 recombinations 0.28 eV (22%) too high. In rev-vdW-DF2, 29 differences between them of over 0.2 eV (0.87 on average) were 58% off, and 86% had the right sign. So rev-vdW-DF2 missed our pass mark (0.2 eV and 25%, with differences under 50% off and 85% right in sign). RPBE met it. Trends between faces are barely tested. No measured case had a halogen, a precursor or a large ligand, or was on Mo or a silicide.", "In all 26 whole reactions that were checked against tabulated enthalpies (of metal halides, carbonyls and RuO₄), all four methods put the way from the gaseous precursor to the film too far uphill, by a mean 1.6 to 1.9 eV a molecule (47% to 57% of the mean size). Their spread doesn't show this error, and how it's shared among the steps is unknown.", "A random 162 steps were searched again on PET-MAD alone, about three times as hard and from another seed. In rev-vdW-DF2 its top was over 0.1 eV lower (about 14% of a typical barrier) in 24, and that much higher in 11. Only 10 of the lower ones were converged saddles that lead to the products, and those were at most 0.5 eV lower.", "As a test of the program alone, VASP made r²SCAN+rVV10 single points on the same structures for 1099 steps of smaller fragments without spin. Its barriers differed from our DFT code's by a mean 0.004 eV (0.6% of their mean size), and by at most 0.03."], "outcome": "The top is a saddle that was converged on DFT's forces, with a negative curvature along its mode. DFT relaxations from its two sides gave the structures before and after it. Those could stop at 0.05 eV/Å, so either may be a shelf and no true minimum.", "top_above_the_reactants_eV": {"rev-vdW-DF2": 0.75, "r²SCAN+rVV10": 0.65, "optB88-vdW": 0.65, "RPBE": 0.99, "range": "0.34 eV, 45% of their mean size (0.10 eV without RPBE)"}, "reaction_energy_eV": {"rev-vdW-DF2": 0.16, "r²SCAN+rVV10": 0.21, "optB88-vdW": 0.07, "RPBE": 0.34, "range": "0.27 eV, 138% of their mean size (0.14 eV without RPBE)", "signs": "agree"}, "rates": {"about": "By transition-state theory, at kT/h over the highest in free energy of the top and the two sides, with no tunnelling, diffusion or count of equivalent paths. Where two fragments meet, a constant is per site, and is to be multiplied by both coverages. The adsorbate's atoms vibrate harmonically on a rigid slab, with imaginary modes and those under 50 cm⁻¹ raised to that, which understates the entropy of what is loosely bound.", "°C": [200, 300, 400], "forward": {"rev-vdW-DF2_zero_point_change_to_the_top_eV": -0.02, "rev-vdW-DF2_prefactor_over_the_top_at_300_°C_per_s": "1.8e+12", "log10_rate_constant_per_s": {"rev-vdW-DF2": [4.4, 5.8, 6.8], "r²SCAN+rVV10": [5.5, 6.7, 7.5], "optB88-vdW": [5.5, 6.7, 7.5], "RPBE": [1.9, 3.8, 5.0], "range": [3.6, 2.9, 2.5], "range_without_RPBE": [1.1, 0.9, 0.7]}}, "backward": {"rev-vdW-DF2_zero_point_change_to_the_top_eV": -0.02, "rev-vdW-DF2_prefactor_over_the_top_at_300_°C_per_s": "4.9e+12", "log10_rate_constant_per_s": {"rev-vdW-DF2": [6.6, 7.7, 8.5], "r²SCAN+rVV10": [8.2, 9.0, 9.6], "optB88-vdW": [6.6, 7.7, 8.5], "RPBE": [6.0, 7.2, 8.0], "range": [2.2, 1.8, 1.6], "range_without_RPBE": [1.6, 1.3, 1.1]}}}, "in_rev-vdW-DF2": {"apart": {"Ta(N(CH3)2)N*": "Ta to 2 N and 4 Ta; N to 2 Ta", "TaN*": "Ta to 1 N and 4 Ta; N to 2 Ta", "N(CH3)2*": "N to 1 Ta"}, "along_the_path": {"before": {"eV_against_the_top_on_the_structures_mesh": -0.64, "parting_Ta1–N6_Å": 2.18, "bonded": "Ta to 1 N and 4 Ta; N to 1 Ta; N to 2 Ta"}, "top": {"eV_against_the_top_on_the_structures_mesh": 0.0, "parting_Ta1–N6_Å": 3.11, "bonded": "Ta to 1 N and 4 Ta; N to 1 Ta; N to 2 Ta"}, "after": {"eV_against_the_top_on_the_structures_mesh": -0.28, "parting_Ta1–N6_Å": 3.99, "bonded": "Ta to 1 N and 4 Ta; N to 2 Ta (×2)"}}, "at_the_top": {"bonds_to_the_slab_Å": {"Ta1–N(s)": [2.15], "Ta1–Ta(s)": [2.65, 2.91, 3.11, 3.14], "N6–Ta(s)": [2.06], "N11–Ta(s)": [2.06, 2.25]}, "own_bonds_Å": {"C2–N6": 1.46, "N6–C7": 1.47, "Ta1–N11": 1.88}, "bader_charge_e": -0.99, "bader_charges_e": {"Ta1": 0.95, "C2": 0.33, "N6": -1.16, "C7": 0.31, "N11": -1.45}, "work_function_eV": {"clean": 4.28, "with_it": 3.72}, "d_band_centre_of_the_bonded_atoms_when_clean_eV": 0.9, "moment_of_the_cell_μB": 0.59, "largest_move_of_a_slab_atom_Å": 0.22, "wavenumbers_cm-1": "100i 79 83 112 131 144 160 201 216 269 273 301 498 508 746 918 1022 1050 1107 1115 1212 1380 1403 1408 1422 1425 1441 2865 2874 2912 2927 2990 3034", "structure_Å": "Ta1 0.00 0.00 1.15; C2 -2.26 -2.60 2.24; H3 -2.76 -3.52 2.58; H4 -2.02 -2.00 3.15; H5 -2.96 -2.04 1.62; N6 -1.04 -2.91 1.51; C7 -0.11 -3.68 2.34; H8 -0.54 -4.67 2.59; H9 0.09 -3.15 3.30; H10 0.84 -3.85 1.83; N11 -1.29 1.33 0.85; Ta(s) 0.96 0.18 -1.31; Ta(s) -2.47 0.23 -0.71; Ta(s) -0.41 2.67 -0.44; Ta(s) -0.45 -2.41 -0.41; N(s) 1.30 -1.38 0.15"}}, "doubts": ["Some of these results are doubtful; see the notes after them."], "notes_on_the_results": {"doubts": ["The top has a moment in r²SCAN+rVV10 that differs from rev-vdW-DF2's by over 2 μB, so that energy may include the slab's own magnetism."]}, "run_times": ["a search for a fragment's poses with the learned potential PET-MAD (107 atoms): 629 s on 16 vCPUs (AMD EPYC).", "a search for a step's saddles with the learned potential PET-MAD (107 atoms): 1,808 s on 16 vCPUs (AMD EPYC).", "rev-vdW-DF2 search for a saddle and its ends in our DFT code, with the learned potential PET-MAD choosing the steps, 2 runs (107 atoms): 1,094 to 1,293 s each on 16 vCPUs (AMD EPYC, Intel Xeon).", "rev-vdW-DF2 relaxation of a slab in our DFT code (96 atoms): 72 s on 16 vCPUs (AMD EPYC).", "rev-vdW-DF2 single point on a slab in our DFT code, with a search for lower electronic states, 3 runs (96 to 107 atoms): 88 to 1,438 s each on 16 vCPUs (AMD EPYC, Intel Xeon).", "r²SCAN+rVV10 single point on a slab in our DFT code, with a search for lower electronic states (96 atoms): 280 s on 16 vCPUs (AMD EPYC).", "optB88-vdW single point on a slab in our DFT code, with a search for lower electronic states (96 atoms): 127 s on 16 vCPUs (Intel Xeon).", "RPBE single point on a slab in our DFT code, with a search for lower electronic states (96 atoms): 103 s on 16 vCPUs (Intel Xeon).", "searches for saddles and their ends with a learned potential, and not DFT (107 atoms): 39 s on one shared H100.", "r²SCAN+rVV10 single point on a slab in our DFT code, with a search for lower electronic states (107 atoms): 2,270 s on 32 vCPUs (Intel Xeon).", "optB88-vdW single point on a slab in our DFT code, with a search for lower electronic states (107 atoms): 434 s on 32 vCPUs (Intel Xeon).", "RPBE single point on a slab in our DFT code, with a search for lower electronic states (107 atoms): 742 s on 32 vCPUs (Intel Xeon).", "rev-vdW-DF2 force constants of an adsorbate by finite differences in our DFT code, 2 runs (107 atoms): 960 to 4,924 s each on 16 vCPUs (AMD EPYC, Intel Xeon)."]}